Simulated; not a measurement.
{"formula": "SrCa4P8", "space_group": "C2/m", "property": "infrared spectrum", "method": {"name": "r²SCAN, from the harmonic vibrations at Γ and the Born charges", "program": "dft", "known_error": "In our tests of r²SCAN on 200 measured infrared and Raman lines of 41 crystals, half of the frequencies were within 1.6% and nine in ten within 7%, soft ones worst, but no intensity was compared with a measurement."}, "notes": ["By symmetry, the optical modes are 9Ag + 9Bg, seen in Raman spectra alone; and 7Au + 11Bu, seen in infrared spectra alone.", "Only a few kinds of bond are examined in naming a mode's motion, so it may also stretch others.", "The lines are at their harmonic, transverse frequencies. Stability away from Γ wasn't calculated. Intensities are areas, averaged over directions and for a mole of the formula as it's written. A relative one has the largest as 100, and is null where symmetry forbids the line. Brackets give the direction of the field that is absorbed. Only the main shares of the kinetic energy are given.", "The remaining notes are on the crystal's structure and ground state.", "The gap in r²SCAN is typically 20 to 30% too narrow, by our tests."], "caution": "Some of these results are doubtful; see the notes after them.", "values": {"infrared_active_lines": 18, "strongest_line_cm-1": 441, "its_intensity_km_per_mol": 1232, "total_intensity_km_per_mol": 6846, "highest_polar_longitudinal_frequency_cm-1": 493, "lines": [{"frequency_cm-1": 84, "symmetry": "Bu (⊥ b)", "relative_intensity": 9, "raman_active": false, "kinetic_energy": "Sr 74%, Ca 15%"}, {"frequency_cm-1": 120, "symmetry": "Bg", "relative_intensity": null, "raman_active": true, "kinetic_energy": "Ca 70%, P 30%"}, {"frequency_cm-1": 124, "symmetry": "Au (∥ b)", "relative_intensity": 7, "raman_active": false, "kinetic_energy": "Sr 62%, P 36%"}, {"frequency_cm-1": 127, "symmetry": "Bu (⊥ b)", "relative_intensity": 3, "raman_active": false, "kinetic_energy": "Sr 44%, Ca 37%, P 19%"}, {"frequency_cm-1": 129, "symmetry": "Bg", "relative_intensity": null, "raman_active": true, "kinetic_energy": "Ca 61%, P 39%"}, {"frequency_cm-1": 146, "symmetry": "Au (∥ b)", "relative_intensity": 7, "raman_active": false, "kinetic_energy": "Ca 87%"}, {"frequency_cm-1": 148, "symmetry": "Ag", "relative_intensity": null, "raman_active": true, "kinetic_energy": "Ca 81%, P 19%"}, {"frequency_cm-1": 158, "symmetry": "Bg", "relative_intensity": null, "raman_active": true, "kinetic_energy": "Ca 79%, P 21%"}, {"frequency_cm-1": 158, "symmetry": "Bu (⊥ b)", "relative_intensity": 12, "raman_active": false, "kinetic_energy": "Ca 62%, P 19%, Sr 18%"}, {"frequency_cm-1": 178, "symmetry": "Ag", "relative_intensity": null, "raman_active": true, "kinetic_energy": "P 70%, Ca 30%"}, {"frequency_cm-1": 179, "symmetry": "Bg", "relative_intensity": null, "raman_active": true, "kinetic_energy": "P 64%, Ca 36%"}, {"frequency_cm-1": 181, "symmetry": "Bu (⊥ b)", "relative_intensity": 37, "raman_active": false, "kinetic_energy": "P 54%, Ca 38%"}, {"frequency_cm-1": 182, "symmetry": "Au (∥ b)", "relative_intensity": 28, "raman_active": false, "kinetic_energy": "P 57%, Ca 40%"}, {"frequency_cm-1": 184, "symmetry": "Bu (⊥ b)", "relative_intensity": 12, "raman_active": false, "kinetic_energy": "Ca 59%, P 39%"}, {"frequency_cm-1": 191, "symmetry": "Bg", "relative_intensity": null, "raman_active": true, "kinetic_energy": "Ca 65%, P 35%"}, {"frequency_cm-1": 192, "symmetry": "Ag", "relative_intensity": null, "raman_active": true, "kinetic_energy": "Ca 59%, P 41%"}, {"frequency_cm-1": 207, "symmetry": "Au (∥ b)", "relative_intensity": 21, "raman_active": false, "kinetic_energy": "P 71%, Ca 23%", "motion": "bends P₈ groups"}, {"frequency_cm-1": 216, "symmetry": "Bu (⊥ b)", "relative_intensity": 50, "raman_active": false, "kinetic_energy": "P 52%, Ca 46%"}, {"frequency_cm-1": 237, "symmetry": "Bu (⊥ b)", "relative_intensity": 21, "raman_active": false, "kinetic_energy": "P 49%, Ca 39%"}, {"frequency_cm-1": 240, "symmetry": "Bg", "relative_intensity": null, "raman_active": true, "kinetic_energy": "P 59%, Ca 41%", "motion": "turns P₈ groups"}, {"frequency_cm-1": 242, "symmetry": "Ag", "relative_intensity": null, "raman_active": true, "kinetic_energy": "P 82%, Ca 18%", "motion": "bends P₈ groups"}, {"frequency_cm-1": 247, "symmetry": "Ag", "relative_intensity": null, "raman_active": true, "kinetic_energy": "P 98%", "motion": "bends P₈ groups"}, {"frequency_cm-1": 249, "symmetry": "Au (∥ b)", "relative_intensity": 0, "raman_active": false, "kinetic_energy": "P 90%", "motion": "bends P₈ groups"}, {"frequency_cm-1": 256, "symmetry": "Bg", "relative_intensity": null, "raman_active": true, "kinetic_energy": "P 80%, Ca 20%", "motion": "bends P₈ groups"}, {"frequency_cm-1": 263, "symmetry": "Au (∥ b)", "relative_intensity": 42, "raman_active": false, "kinetic_energy": "P 84%", "motion": "bends P₈ groups"}, {"frequency_cm-1": 267, "symmetry": "Bg", "relative_intensity": null, "raman_active": true, "kinetic_energy": "P 73%, Ca 27%", "motion": "bends P₈ groups"}, {"frequency_cm-1": 271, "symmetry": "Bu (⊥ b)", "relative_intensity": 47, "raman_active": false, "kinetic_energy": "P 80%, Ca 17%", "motion": "bends P₈ groups"}, {"frequency_cm-1": 282, "symmetry": "Ag", "relative_intensity": null, "raman_active": true, "kinetic_energy": "P 91%", "motion": "bends P₈ groups"}, {"frequency_cm-1": 300, "symmetry": "Bu (⊥ b)", "relative_intensity": 45, "raman_active": false, "kinetic_energy": "P 79%, Ca 20%", "motion": "bends P₈ groups"}, {"frequency_cm-1": 336, "symmetry": "Ag", "relative_intensity": null, "raman_active": true, "kinetic_energy": "P 100%", "motion": "stretches P–P"}, {"frequency_cm-1": 361, "symmetry": "Bu (⊥ b)", "relative_intensity": 17, "raman_active": false, "kinetic_energy": "P 99%", "motion": "stretches P–P symmetrically"}, {"frequency_cm-1": 422, "symmetry": "Ag", "relative_intensity": null, "raman_active": true, "kinetic_energy": "P 100%", "motion": "stretches P–P"}, {"frequency_cm-1": 441, "symmetry": "Bg", "relative_intensity": null, "raman_active": true, "kinetic_energy": "P 99%", "motion": "stretches P–P antisymmetrically"}, {"frequency_cm-1": 441, "symmetry": "Au (∥ b)", "relative_intensity": 100, "raman_active": false, "kinetic_energy": "P 100%", "motion": "stretches P–P antisymmetrically"}, {"frequency_cm-1": 463, "symmetry": "Bu (⊥ b)", "relative_intensity": 98, "raman_active": false, "kinetic_energy": "P 100%", "motion": "stretches P–P antisymmetrically"}, {"frequency_cm-1": 464, "symmetry": "Ag", "relative_intensity": null, "raman_active": true, "kinetic_energy": "P 99%", "motion": "stretches P–P antisymmetrically"}]}, "structure": {"cell": {"a": 6.993, "b": 11.929, "c": 7.545, "beta": 107.18}, "sites": [["Sr", "2a", 0, 0, 0], ["Ca", "4g", 0, 0.3262, 0], ["Ca", "4h", 0, 0.1645, 0.5], ["P", "4i", 0.2805, 0, 0.7425], ["P", "4i", 0.4486, 0, 0.3386], ["P", "8j", 0.2221, 0.3453, 0.7332]], "relaxed_in": "r²SCAN", "starting_structure": "a calculated one, made by putting other elements into a structure from the Materials Project or the Crystallography Open Database and relaxing it with the learned potential PET-OMat"}, "ground_state": {"method": "r²SCAN", "program": "dft", "energy_above_hull_meV_per_atom": 7, "magnetic_order": "none"}, "notes_on_the_results": {"notes": ["The second strongest line, at 463 cm⁻¹, is 98% as strong as the strongest, so a small error could make them change places.", "The Born charges, as means over directions and each element's atoms, are 2.60 for Sr, 2.34 for Ca and −1.49 for P. A line's dipole needn't follow from the mean Born charges, since their principal values run from 1.40 to 3.42 for Sr, from 1.72 to 3.00 for Ca and from −3.51 to 2.46 for P."]}, "run_times": {"this_property": ["r²SCAN DFPT Γ-point phonons, permittivity and Born charges with their ground state (13 atoms, 84 k-points, further k-points of its own for the field's response): 66 s on 16 vCPUs (AMD EPYC)."]}}